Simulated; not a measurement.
{"formula": "Cs2SnI3Cl", "space_group": "Immm", "property": "band gap", "method": {"name": "HSE06, without phonons or spin–orbit coupling, but for the values that name the coupling", "program": "dft", "known_error": "In our tests on 31 oxides and halides of Zn, Cd, Ga, In, Ge, Sn or Sb, HSE06's gap was nearly always narrower than the measured one, by 0.55 eV on average."}, "notes": ["The change that spin–orbit coupling makes to the gap is from HSE06 made self-consistent with it.", "If this is a halide perovskite, its gap with the coupling is far too narrow: in our tests by 0.5 eV with germanium, and in static cubic cells by 1.1 to 2.1 with tin and 1.5 with lead.", "Coordinates of k are in the reciprocal axes of the conventional cell."], "structure": {"cell": {"a": 5.522, "b": 6.098, "c": 19.31}, "sites": [["Cs", "4i", 0, 0, 0.3608], ["Sn", "2a", 0, 0, 0], ["I", "2d", 0.5, 0, 0.5], ["I", "4i", 0, 0, 0.1645], ["Cl", "2b", 0, 0.5, 0.5]], "relaxed_in": "r²SCAN+rVV10", "starting_structure": "a calculated one from the Alexandria database"}, "values": {"band_gap_eV": 1.37, "gap_type": "direct", "valence_top_at": "zone-boundary point k = (0.5, 0.5, 0)", "conduction_bottom_at": "zone-boundary point k = (0.5, 0.5, 0)", "least_direct_gap_eV": 1.37, "band_gap_with_spin_orbit_eV": 1.25, "least_direct_gap_with_spin_orbit_eV": 1.25}, "ground_state": {"method": "r²SCAN+rVV10", "program": "dft", "energy_above_hull_meV_per_atom": 31, "band_gap_eV": 1.07, "band_gap_with_spin_orbit_eV": 0.97, "magnetic_order": "none"}, "run_times": {"this_property": ["HSE06 single point with band energies, 2 runs (7 atoms): 14 s (15 k-points, bands at 1 k-point) and 30 s (64 k-points, bands at 2 k-points) on 16 vCPUs (Intel Xeon).", "HSE06+SOC single point with band energies (7 atoms, 15 k-points, bands at 1 k-point): 97 s on 16 vCPUs (Intel Xeon).", "Together these used 38 vCPU-minutes."]}}